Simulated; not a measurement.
{"formula": "Gd2Co2I", "space_group": "P-6m2", "property": "Bader charges", "method": {"name": "r²SCAN, with Bader's analysis of the density", "program": "our DFT code", "known_error": "In our tests on over 100 crystals, our DFT code's and VASP's mean charges of an element differed by 0.01 e in the median, and by about 0.3 e at most, in perchlorates, where our DFT code's match a calculation with all the electrons."}, "notes": ["Sites are numbered by element in the order of the structure's list, and are given only where an element's atoms differ by 0.05 e or more.", "A Bader charge is not an oxidation state: in a salt it's usually smaller, and in an alloy it also counts how the atoms share the space.", "Our own script averages the atoms' charges, and gives any maximum of the density on a bond between two like atoms of a non-metal or metalloid to those atoms.", "Electrons between the atoms, as in an electride, count as an atom's unless the density has a maximum there.", "The values leave out spin–orbit coupling.", "The remaining notes are on the crystal's structure and ground state.", "r²SCAN can give a metal moments that are too large, or that the real one lacks, and can choose the wrong order."], "caution": "The crystal's structure or ground state is in some doubt; see the notes after the results.", "structure": {"cell": {"a": 4.008, "c": 8.585}, "sites": [["Gd", "2g", 0, 0, 0.211], ["Co", "1c", "1/3", "2/3", 0], ["Co", "1e", "2/3", "1/3", 0], ["I", "1d", "1/3", "2/3", 0.5]], "relaxed_in": "r²SCAN", "starting_structure": "a calculated one from the Open Quantum Materials Database"}, "values": {"mean_charges_e": {"Gd": 1.43, "Co": -1.0, "I": -0.86}, "charges_of_unlike_sites_e": {"Co1": -0.93, "Co2": -1.06}, "mean_basin_volumes_Å3": {"Gd": 20.1, "Co": 19.4, "I": 40.4}}, "ground_state": {"method": "r²SCAN", "program": "our DFT code", "energy_above_hull_meV_per_atom": 0, "magnetic_order": "antiferromagnetic", "kind_of_order_is_decided_in_this_method": false}, "notes_on_the_results": {"notes": ["The remaining notes are on the crystal's structure and ground state.", "The magnetic order is undecided, since the lowest states are too close to rank with confidence."]}, "run_times": {"this_property": ["Our DFT code, r²SCAN single point with Bader charges (10 atoms, 588 k-points, spin-polarised): 58 s on 16 vCPUs (Intel Xeon)."]}}